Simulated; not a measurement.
{"formula": "CeB4", "space_group": "P4/mbm", "property": "relaxed structure and ground state", "method": {"name": "BLYP", "program": "dft", "in_general": "The crystal is relaxed with density functional theory in a plane-wave PAW code, using BLYP, a GGA functional, with spin. DFT starts from a learned potential's guess (PET-MAD or PET-OMat) where that lies near the starting structure, and from the starting structure too where the guess goes far. A few collinear magnetic orders are tried wherever a moment survives, and the relaxation keeps the starting symmetry unless such an order lowers it. All this is at 0 K, for perfectly ordered crystals, without zero-point energy, spin–orbit coupling, a Hubbard U or long-range dispersion forces."}, "notes": ["Ce's 4f electrons are in the valence. Functionals often place such levels poorly, and we haven't tested BLYP on them."], "structure": {"cell": {"a": 7.244, "c": 4.132}, "sites": [["Ce", "4g", 0.1853, 0.6853, 0], ["B", "4e", 0, 0, 0.202], ["B", "4h", 0.4112, 0.9112, 0.5], ["B", "8j", 0.0385, 0.1753, 0.5]], "relaxed_in": "BLYP", "starting_structure": "a measured one from the Crystallography Open Database", "before_relaxation": {"space_group": "P4/mbm", "cell": {"a": 7.203, "c": 4.101}, "sites": [["Ce", "4g", 0.1855, 0.6855, 0], ["B", "4e", 0, 0, 0.202], ["B", "4h", 0.412, 0.912, 0.5], ["B", "8j", 0.0388, 0.1745, 0.5]]}}, "values": {"volume_Å3_per_atom": 10.84, "density_g_per_cm3": 5.62, "formation_energy_eV_per_atom": -0.586, "band_gap_eV": 0.0, "magnetic_order": "none"}, "measured": ["Measured at an unlisted temperature: a = 7.203 Å and c = 4.101 Å (Zeitschrift für Naturforschung B 62, 896, 2007; COD 7209492). The relaxed volume is 1.9% larger. In the measured cell, the relaxed fractional coordinates put every atom within 0.01 Å of its measured place."], "notes_on_the_results": {"notes": ["Relaxed CeB₄: space group P4/mbm, 20 atoms in the primitive cell, 10.84 Å³ per atom, 5.62 g/cm³", "Neighbours: Ce has 18 B at 2.77 to 3.10 Å and 5 Ce (4 at 3.74 and 1 at 3.80 Å). B1 has 5 B (1 at 1.67 and 4 at 1.79 Å) and 4 Ce at 2.77 Å. B2 has 3 B (2 at 1.75 and 1 at 1.82 Å) and 6 Ce (4 at 2.95 and 2 at 3.10 Å). B3 has 5 B (1 at 1.75, 2 at 1.79 and 2 at 1.84 Å) and 4 Ce (2 at 2.81 and 2 at 2.88 Å).", "Formation energy: −0.586 eV per atom, from fcc Ce (space group Fm-3m) and α-rhombohedral B (space group R-3m).", "Magnetism: no moments. No lower state came from starting with parallel or opposed spins. The first, coarse run had moments, which died in the relaxation.", "Band gap (BLYP): none, so it is a metal. The density of states at the Fermi level, averaged over about 0.1 eV, is 0.78 per eV per atom."]}, "run_times": {"this_calculation": ["BLYP single point, 8 runs (20 atoms): from 5 s (192 k-points, light settings) to 69 s (160 k-points, spin-polarised, light settings) on 4 vCPUs (AMD EPYC), summing to 3.1 min.", "BLYP single point, 3 runs (40 atoms, 96 k-points, spin-polarised, light settings): 12 to 37 s each on 16 vCPUs, summing to 73 s.", "BLYP relaxation, 2 runs (20 atoms, 180 k-points, spin-polarised, 7 steps): 35 to 38 s each on 16 vCPUs (AMD EPYC).", "BLYP single point with band energies (20 atoms, 192 k-points, bands at 128 k-points): 7 s on 16 vCPUs (AMD EPYC).", "Together these used 53 vCPU-minutes."]}}